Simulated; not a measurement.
{"material": "amorphous Ti₅₄Ni₄₆", "nominal_atomic_percent": {"Ni": 46.0, "Ti": 54.0}, "how_its_cells_were_made": "The learned potential PET-MAD-S 1.6 cooled 6 melts of about 100 atoms (starting temperature 1500 to 1700 K) at 12 to 13 K/ps, with its pressure corrected to DFT's, to 45% of their starting temperature, and then to 300 K in a few ps. VASP, in r²SCAN at one k-point, without spin, then relaxed each glass's atoms and volume at 0 K. So fast a quench leaves more disorder than a real glass has, and the composition may really crystallise or unmix.", "cell": "Number 1 of 6. One cell's values scatter about the glass's.", "atoms_in_the_cell": {"Ni": 46, "Ti": 54}, "structure": {"method": "A learned potential's quench, relaxed in r²SCAN by VASP.", "cubic_cell_side_angstrom": 11.145, "positions_angstrom": {"Ni": [[10.85, 8.06, 8.25], [3.77, 8.65, 9.64], [4.45, 6.64, 8.12], [3.5, 2.85, 5.66], [5.29, 1.6, 10.51], [10.48, 1.89, 2.47], [11.15, 10.48, 8.68], [2.98, 0.92, 10.27], [4.15, 0.22, 6.32], [4.67, 10.84, 8.83], [6.91, 9.82, 3.08], [9.23, 7.8, 0.73], [5.19, 7.93, 0.49], [0.68, 4.09, 2.16], [0.37, 7.91, 10.76], [6.4, 7.45, 3.89], [8.46, 7.64, 9.47], [10.47, 4.85, 5.99], [6.06, 1.74, 8.25], [2.76, 10.32, 1.77], [10.17, 0.33, 4.58], [8.11, 3.07, 1.65], [2.83, 4.89, 8.7], [1.37, 4.51, 4.8], [3.91, 4.75, 4.19], [10.78, 1.14, 7.09], [8.63, 0.89, 0.54], [4.8, 4.22, 7.38], [9.51, 8.13, 5.88], [10.94, 0.5, 0.34], [8.32, 6.22, 5.09], [8.24, 4.86, 9.92], [9.5, 1.0, 9.34], [1.9, 7.91, 6.82], [0.57, 5.72, 7.86], [1.83, 8.4, 3.13], [3.36, 4.06, 1.64], [5.34, 9.47, 4.97], [0.8, 3.95, 9.6], [0.33, 9.44, 1.48], [5.59, 3.98, 9.59], [9.31, 5.31, 1.24], [3.86, 7.3, 4.61], [6.41, 0.57, 4.69], [7.33, 3.7, 7.77], [10.73, 9.08, 3.87]], "Ti": [[4.11, 0.41, 3.84], [6.54, 0.85, 1.73], [7.68, 2.57, 9.99], [4.3, 8.69, 7.08], [0.83, 1.58, 9.2], [6.62, 5.89, 8.42], [1.35, 3.49, 7.11], [9.41, 10.55, 2.3], [10.33, 5.97, 10.08], [7.31, 4.88, 3.12], [2.33, 2.71, 3.5], [2.0, 7.21, 9.16], [5.33, 2.93, 3.33], [8.21, 1.85, 3.82], [8.74, 9.58, 7.88], [3.65, 1.97, 8.05], [2.55, 7.91, 0.82], [7.21, 6.34, 0.46], [4.32, 6.06, 10.6], [6.23, 8.61, 9.3], [8.29, 3.95, 5.67], [3.35, 3.35, 10.42], [6.38, 10.62, 7.09], [2.99, 5.67, 6.33], [9.75, 9.72, 10.51], [6.89, 7.97, 6.41], [4.99, 5.96, 2.33], [9.23, 6.34, 7.48], [10.15, 3.14, 0.13], [4.65, 10.29, 0.11], [10.03, 4.78, 3.48], [8.29, 10.05, 5.03], [7.24, 9.24, 0.84], [10.75, 2.54, 4.94], [0.01, 6.97, 1.96], [5.87, 2.46, 5.94], [1.61, 10.17, 10.57], [8.42, 1.29, 6.91], [1.76, 0.96, 5.78], [2.58, 9.54, 5.04], [4.56, 8.86, 2.69], [2.27, 5.95, 3.01], [1.63, 5.33, 0.25], [0.44, 6.99, 5.1], [9.86, 3.48, 8.23], [5.91, 3.7, 0.84], [5.77, 5.57, 5.53], [8.72, 7.69, 3.18], [0.04, 9.86, 6.22], [7.16, 11.11, 9.86], [2.33, 10.41, 7.91], [3.91, 1.54, 1.43], [1.04, 0.09, 3.19], [1.37, 2.04, 0.9]]}}, "density": {"method": "The volume that VASP's r²SCAN gave after the learned potential's quench.", "known_error": "Against 31 measured amorphous metals it was 3% high on average, and its root-mean-square error in a change was 9%.", "g_per_cm3": 6.34}, "resistivity": {"method": "Calculated by the Kubo–Greenwood formula, in r²SCAN without spin, by our plane-wave PAW DFT code, at 500 eV on a shifted 3×3×3 mesh. The formula's delta function is broadened to a half-width of 0.1 eV at 1/e of its height. The conductivity is averaged over the axes. The structure is VASP's relaxed one, with no thermal motion, so the temperature enters only by the Fermi function. Spin–orbit coupling, localisation beyond the cell, and a real sample's impurities, voids and surfaces are left out.", "known_error": "It narrowly missed our bar on 93 measured amorphous metals with under 40% of Mn, Fe and Co. It was about 10% low on average, and the root-mean-square error of the logarithm was 26% (32% among films), against 53% for one constant. By a split made afterwards, the 71 that are based on transition metals give 21% against 28%, with 83% of clearly different pairs in the right order, where our bar is 85%. All ten that measure over 300 µΩ cm came out at 0.4 to 0.7 of that. Only one of the 93 held nitrogen, and none was a boride or phosphide of an early transition metal.", "cautions": ["Some of these results are doubtful; see the notes after them."], "at_300_k_microohm_cm": 219.0, "at_other_broadenings_microohm_cm": {"0.05 eV": 224.0, "0.2 eV": 199.0, "0.4 eV": 180.0}, "notes_on_the_results": {"cautions": ["In this cell, Bragg reflections are stronger than in most of our glasses, and such partial order can lower the resistivity.", "The ten checked alloys that were calculated at over 200 µΩ cm came out at 0.5 to 1.4 of their measured values, and mostly too low."]}}, "density_of_states": {"method": "Our sums over the same levels, in r²SCAN without spin, by our plane-wave PAW DFT code, each broadened by exp(−x²/s²) with s = 0.15 eV, and counting both spins.", "known_error": "It wasn't checked against measurements. A measured Sommerfeld coefficient is larger than the bare one, by the electrons' coupling to vibrations and spins.", "at_the_fermi_level_per_ev_and_atom": 0.89}, "run_times": ["r²SCAN ground state and Kubo–Greenwood sums in our DFT code (100 atoms): 294 s on 16 vCPUs (AMD EPYC)."]}